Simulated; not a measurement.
{"formula": "C18H15AgN4O4", "space_group": "P-1", "property": "electric field gradients and quadrupole couplings", "method": {"name": "r²SCAN+rVV10", "program": "dft", "known_error": "In our tests on 74 crystals, 83 quadrupole couplings of various elements lay typically 10% from the measured ones, and within 25% four times in five, though small ones can be far off."}, "notes": ["The gradients are for atoms at rest. Vzz is the tensor's principal value of largest size. A coupling is the size of eQVzz/h, for the isotope's tabulated quadrupole moment Q (Stone, IAEA, INDC(NDS)-0833, 2021). A site's number counts its element's sites in the structure's order.", "Our tests had no ²H, and no ¹⁴N in a molecule. Where water or a CH₃, NH₃ or NH₄ group turns, a measured coupling is an average, and can be far smaller.", "The remaining notes are on the crystal's structure and ground state.", "r²SCAN+rVV10 puts Cu's and Ag's filled d levels too high, so such a compound's gap is typically 0.6 to 1.1 eV too narrow, and can close."], "caution": "Some of these results are doubtful; see the notes after them.", "values": {"sites": {"Ag": {"Vzz_1e21_V_per_m2": -23.5, "asymmetry": 0.12}, "C1": {"Vzz_1e21_V_per_m2": 2.93, "asymmetry": 0.12}, "C2": {"Vzz_1e21_V_per_m2": 2.05, "asymmetry": 0.41}, "C3": {"Vzz_1e21_V_per_m2": 3.63, "asymmetry": 0.43}, "C4": {"Vzz_1e21_V_per_m2": -2.72, "asymmetry": 0.36}, "C5": {"Vzz_1e21_V_per_m2": 2.72, "asymmetry": 0.05}, "C6": {"Vzz_1e21_V_per_m2": -2.58, "asymmetry": 0.21}, "C7": {"Vzz_1e21_V_per_m2": 3.32, "asymmetry": 0.2}, "C8": {"Vzz_1e21_V_per_m2": -2.27, "asymmetry": 0.2}, "C9": {"Vzz_1e21_V_per_m2": 2.81, "asymmetry": 0.26}, "O1": {"Vzz_1e21_V_per_m2": 11.0, "asymmetry": 0.53, "isotope": "17O", "quadrupole_coupling_size_MHz": 6.78, "highest_NQR_line_MHz": 1.94}, "O2": {"Vzz_1e21_V_per_m2": -14.5, "asymmetry": 0.13, "isotope": "17O", "quadrupole_coupling_size_MHz": 9.0, "highest_NQR_line_MHz": 2.69}, "N1": {"Vzz_1e21_V_per_m2": -4.18, "asymmetry": 0.84, "Vzz_axis": "at 51° to its shortest bond (to C)", "isotope": "14N", "quadrupole_coupling_size_MHz": 2.07, "highest_NQR_line_MHz": 1.99}, "N2": {"Vzz_1e21_V_per_m2": -6.27, "asymmetry": 0.11, "Vzz_axis": "at 89° to its shortest bond (to C)", "isotope": "14N", "quadrupole_coupling_size_MHz": 3.1, "highest_NQR_line_MHz": 2.41}, "H1": {"Vzz_1e21_V_per_m2": 0.28, "asymmetry": 0.91, "isotope": "2H", "quadrupole_coupling_size_MHz": 0.019, "highest_NQR_line_MHz": 0.019}, "H2": {"Vzz_1e21_V_per_m2": 2.84, "asymmetry": 0.07, "isotope": "2H", "quadrupole_coupling_size_MHz": 0.196, "highest_NQR_line_MHz": 0.151}, "H3": {"Vzz_1e21_V_per_m2": 2.97, "asymmetry": 0.08, "isotope": "2H", "quadrupole_coupling_size_MHz": 0.205, "highest_NQR_line_MHz": 0.158}, "H4": {"Vzz_1e21_V_per_m2": 2.78, "asymmetry": 0.07, "isotope": "2H", "quadrupole_coupling_size_MHz": 0.192, "highest_NQR_line_MHz": 0.147}, "H5": {"Vzz_1e21_V_per_m2": 2.92, "asymmetry": 0.06, "isotope": "2H", "quadrupole_coupling_size_MHz": 0.202, "highest_NQR_line_MHz": 0.154}, "H6": {"Vzz_1e21_V_per_m2": 2.68, "asymmetry": 0.08, "isotope": "2H", "quadrupole_coupling_size_MHz": 0.185, "highest_NQR_line_MHz": 0.142}, "H7": {"Vzz_1e21_V_per_m2": 2.76, "asymmetry": 0.06, "isotope": "2H", "quadrupole_coupling_size_MHz": 0.191, "highest_NQR_line_MHz": 0.146}, "H8": {"Vzz_1e21_V_per_m2": 2.7, "asymmetry": 0.09, "isotope": "2H", "quadrupole_coupling_size_MHz": 0.187, "highest_NQR_line_MHz": 0.144}}}, "structure": {"cell": {"a": 6.231, "b": 7.929, "c": 8.478, "alpha": 75.49, "beta": 82.1, "gamma": 90.38}, "sites": [["Ag", "1a", 0, 0, 0], ["C", "2i", 0.1584, 0.2018, 0.272], ["C", "2i", 0.2019, 0.2992, 0.1093], ["C", "2i", 0.2282, 0.4146, 0.6608], ["C", "2i", 0.3114, 0.7256, 0.1601], ["C", "2i", 0.3057, 0.0826, 0.3422], ["C", "2i", 0.3992, 0.2745, 0.0209], ["C", "2i", 0.4068, 0.4802, 0.7401], ["C", "2i", 0.4514, 0.843, 0.9084], ["C", "2i", 0.4975, 0.9418, 0.7461], ["O", "2i", 0.156, 0.5406, 0.5551], ["O", "2i", 0.1654, 0.261, 0.6978], ["N", "2i", 0.2712, 0.8386, 0.0252], ["N", "2i", 0.4938, 0.3469, 0.8609], ["H", "1g", 0, 0.5, 0.5], ["H", "2i", 0.0082, 0.219, 0.3462], ["H", "2i", 0.0863, 0.3886, 0.0542], ["H", "2i", 0.2048, 0.6939, 0.2759], ["H", "2i", 0.2626, 0.007, 0.4683], ["H", "2i", 0.342, 0.582, 0.7972], ["H", "2i", 0.3849, 0.0368, 0.695], ["H", "2i", 0.4607, 0.4576, 0.3552]], "relaxed_in": "r²SCAN+rVV10", "starting_structure": "a measured one from the Crystallography Open Database"}, "ground_state": {"method": "r²SCAN+rVV10", "program": "dft", "energy_above_hull_meV_per_atom": 202, "magnetic_order": "none"}, "notes_on_the_results": {"notes": ["By Löwdin's projections, N1's p orbital along the axis of Vzz holds 1.51 electrons, and the two across it 1.24 each on average; N2's p orbital along the axis of Vzz holds 1.49 electrons, and the two across it 1.19 each on average. These counts move charge from anions to cations, so they compare only between sites with like neighbours, and to about 0.03 electron. In our tests such counts followed large changes of a gradient, but not always those of about 10%.", "Where the asymmetry is near 1, Vzz's sign and axis say little.", "The remaining notes are on the crystal's structure and ground state.", "Its volume ends 6% smaller than in the measured structure from which it began. The calculation leaves out thermal and zero-point expansion."]}, "run_times": {"this_property": ["r²SCAN+rVV10 single point with electric field gradients (42 atoms, 96 k-points): 20 s on 16 vCPUs (AMD EPYC).", "r²SCAN+rVV10 single point (42 atoms, 96 k-points): 28 s on 16 vCPUs (AMD EPYC).", "Together these used 13 vCPU-minutes."]}}